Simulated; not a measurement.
{"formula": "GaGeBr", "space_group": "Cmcm", "property": "orbital make-up of the electronic states", "method": {"name": "r²SCAN+rVV10, with Löwdin's projections of the states", "program": "our DFT code", "known_error": "In our tests on 61 crystals, our DFT code and VASP agreed within 0.05 eV on a centre and 1 point on a share nine times in ten, but another choice of orbitals often changes a share by 10 to 60% of itself, and typically moves a centre by 0.1 eV, or by 0.3 for an early metal's d and 0.7 for a metal's p."}, "notes": ["Our DFT code projects the states on free atoms' orbitals, made orthogonal by Löwdin's method, and our own script averages over energy, so counts and shares are approximate.", "A shell's centre is the mean energy of the middle 80% of its filled states, over all its element's atoms, and its marks are the means around their 10% and 90% points. Its count includes its share of the bonds, so a formally empty shell has one too.", "Energies are from the valence-band top, and states are counted down to −17 eV. A shell may have gaps between its marks, so its centre is a mean and needn't be a level. Weight in a distant band can pull a mark far out, and the centre too.", "The shares of the highest filled and the lowest empty state are means over any states that are degenerate with them. Those within 0.3 eV can differ, since a flatter band nearby can outweigh that state.", "The rest of the states lies in shells that aren't named, such as most elements' outer s, or in no orbital, as between the atoms.", "These states are calculated without spin–orbit coupling, which would split Br 4p."], "caution": "The crystal's structure or ground state is in some doubt; see the notes after the results.", "structure": {"cell": {"a": 4.248, "b": 19.35, "c": 3.869}, "sites": [["Ga", "4c", 0, 0.099, 0.25], ["Ge", "4c", 0, 0.5383, 0.25], ["Br", "4c", 0, 0.8162, 0.25]], "relaxed_in": "r²SCAN+rVV10", "starting_structure": "a calculated one from the Alexandria database"}, "values": {"filled_shells": {"Ga 4s": {"electrons_per_atom": 1.1, "centre_eV": -7.03, "lower_mark_eV": -11.2, "upper_mark_eV": -2.5}, "Ga 4p": {"electrons_per_atom": 1.6, "centre_eV": null, "lower_mark_eV": null, "upper_mark_eV": -1.6}, "Ge 4s": {"electrons_per_atom": 1.2, "centre_eV": -9.16, "lower_mark_eV": -11.5, "upper_mark_eV": -5.1}, "Ge 4p": {"electrons_per_atom": 2.8, "centre_eV": -3.41, "lower_mark_eV": null, "upper_mark_eV": -1.4}, "Br 4p": {"electrons_per_atom": 5.2, "centre_eV": -4.26, "lower_mark_eV": -6.4, "upper_mark_eV": -2.7}}, "shares_within_0.3_eV_of_the_valence_band_top_percent": {"Ge 4p": 43, "Ga 4p": 40, "Br 4p": 12, "Ga 4s": 3, "Ge 4s": 1, "the rest": 2}, "shares_within_0.3_eV_of_the_conduction_band_bottom_percent": {"Ga 4p": 33, "Ge 4s": 23, "Ga 4s": 18, "Ge 4p": 11, "Br 4p": 6, "the rest": 10}, "shares_of_the_highest_filled_state_percent": {"Ge 4p": 44, "Ga 4p": 41, "Br 4p": 13, "the rest": 1}, "shares_of_the_lowest_empty_state_percent": {"Ga 4s": 35, "Ge 4s": 24, "Ga 4p": 20, "Br 4p": 10, "the rest": 11}}, "ground_state": {"method": "r²SCAN+rVV10", "program": "our DFT code", "energy_above_hull_meV_per_atom": 0, "magnetic_order": "none"}, "notes_on_the_results": {"notes": ["Part of Ga 4p lies far down, among the s bands, which pull its lower mark down to −14.0 eV, and can pull its centre too, which comes out at −5.32 eV, so neither is given as a value.", "Part of Ge 4p lies far down, among the s bands, which pull its lower mark down to −8.3 eV, so that isn't given as a value.", "The remaining notes are on the crystal's structure and ground state.", "At its size, the gap in r²SCAN+rVV10 is typically 20 to 40% too narrow, by our tests, and can be under half the real one."]}, "run_times": {"this_property": ["Our DFT code, r²SCAN+rVV10 single point with density of states (6 atoms, 392 k-points, 14×14×14 k-mesh for the density of states): 13 s on 16 vCPUs (AMD EPYC)."]}}